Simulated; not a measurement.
{"formula": "RuSi64", "space_group": "P-43m", "property": "Mössbauer parameters", "of": {"nucleus": "99Ru"}, "method": {"name": "r²SCAN", "program": "dft", "known_error": "In our tests its isomer shifts missed 11 measured ones by 0.06 mm/s on average, of a range of 1.9."}, "notes": ["The parameters are for atoms at rest. Velocities are for the γ ray of 89.4 keV. The coupling is eQVzz, for the excited level's tabulated quadrupole moment Q of +231 mb (Stone, IAEA, INDC(NDS)-0833, 2021).", "The hyperfine field rests on the calculated magnetic order, leaves out its orbital and dipolar parts, which can be as large, and isn't given as a value. In our tests on two oxides, with parallel spins, it was 0.9 and 2.9 times the measured one.", "The isomer shift is against Ru metal, from the density at the nucleus by a straight line that is fitted to the measured shifts of 11 sites. Four of those are complex ions, which we calculated in salts of our own choice. We haven't compared this nucleus's calculated couplings with measured ones.", "The gradients are those of the magnetic state, whose order, uneven filling of the orbitals or slight distortion can give a site a gradient or an asymmetry that the structure's symmetry forbids.", "The remaining notes are on the crystal's structure and ground state.", "In an intermetallic compound, boride, carbide or silicide of a transition metal, the gap in r²SCAN can be too wide as well as too narrow.", "r²SCAN can choose the wrong magnetic order, or give one to a crystal that really has none."], "caution": "The crystal's structure or ground state is in some doubt; see the notes after the results.", "structure": {"cell": {"a": 10.895}, "sites": [["Ru", "1a", 0, 0, 0], ["Si", "4e", 0.1294, 0.1294, 0.1294], ["Si", "4e", 0.2526, 0.2526, 0.2526], ["Si", "4e", 0.6249, 0.6249, 0.6249], ["Si", "4e", 0.7497, 0.7497, 0.7497], ["Si", "6f", 0.2501, 0, 0], ["Si", "6g", 0.2501, 0.5, 0.5], ["Si", "12h", 0.2496, 0.5, 0], ["Si", "12i", 0.1252, 0.1252, 0.6258], ["Si", "12i", 0.3756, 0.3756, 0.1245]], "relaxed_in": "r²SCAN", "starting_structure": "a calculated one from the Open Quantum Materials Database"}, "values": {"sites": {"Ru": {"isomer_shift_mm_per_s": -0.75, "quadrupole_coupling_mm_per_s": 0.01, "Vzz_1e21_V_per_m2": 0.09, "asymmetry": 0, "Vzz_axis": "along ⟨100⟩ (towards a neighbouring Si)", "contact_hyperfine_field_T": null}}}, "ground_state": {"method": "r²SCAN", "program": "dft", "energy_above_hull_meV_per_atom": 50, "magnetic_order": "antiferromagnetic", "kind_of_order_is_decided_in_this_method": false}, "notes_on_the_results": {"notes": ["At Ru the calculation gives a contact hyperfine field of size 27.5 T.", "By Löwdin's projections, Ru's d orbitals hold 7.63 electrons, and dxy + dx²−y² − (dxz + dyz)/2 − dz² is 0.00, with z along the axis of Vzz. These counts move charge from anions to cations, so they compare only between sites with like neighbours, and to about 0.03 electron. A positive imbalance makes Vzz more positive, but uneven p orbitals, which aren't counted, often outweigh it.", "The structure's symmetry would allow no gradient at Ru, but the magnetic order, or a distortion too slight to be shown, breaks that symmetry.", "The remaining notes are on the crystal's structure and ground state.", "The ground state leaves out spin–orbit coupling, which is strong on Ru, and can change or remove the moments, and with them the order and any gap."]}, "run_times": {"this_property": ["r²SCAN single point with electric field gradients (130 atoms, 16 k-points, spin-polarised): 2.8 min on 16 vCPUs (AMD EPYC).", "r²SCAN single point (130 atoms, 16 k-points, spin-polarised): 4.4 min on 16 vCPUs (AMD EPYC).", "Together these used 1.9 vCPU-hours."]}}